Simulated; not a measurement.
{"fragment": "HCl", "formula": "HCl", "face": "HfN(100)", "about": "Part of a network of reactions for the thermal atomic layer deposition of HfN on itself. The slab was cut from the crystal at rev-vdW-DF2's lattice (a = 4.529 Å), and is 6.9 Å thick, with its lowest 50% of atoms held and Hf and N outermost. In rev-vdW-DF2 it had the lowest surface energy of 6 endings with the film's own formula, of 6 low-index faces that aren't polar, each in its smallest cell. In rev-vdW-DF2's tests of this slab with Cl, CO and an adatom, a finer k-mesh than the energies' moved an energy of adsorption by up to 0.02 eV (1.1%), a wider cell (where the site was the same) by 0.01 eV (0.6%), and more held layers by 0.07 eV (3.0%), where the percentages are of those energies' mean size. Its low work function can bring the program's warning of density in the vacuum, but 7.5 Å more vacuum moved the energies of NH₃, NH₂ and Br by at most 0.001 eV (0.1% of their binding). Vibrations are taken on a rigid slab, so by the reduced mass the stretch of a bond to one of its N, other than H's, can be a quarter or more too low.", "method": "Plane-wave PAW DFT. rev-vdW-DF2 made the structures and vibrations, from starts that learned potentials proposed, and r²SCAN+rVV10, optB88-vdW and RPBE are single points on those structures. optB88-vdW is close kin to rev-vdW-DF2, so their agreement shows little, and RPBE has no dispersion, so it binds large fragments too weakly. A star marks what is adsorbed. Each fragment is alone in its cell on a clean face, where a film that grows is crowded and rough. Energies are electronic, with no zero-point energy unless they say so. The slab is Hf40N40, with its lowest 40 atoms held, in a cell of 1.03 nm² by 25 Å, with a dipole correction. Its k-mesh is 2×2 shifted for structures and 3×3 for energies, which are extrapolated from a Gaussian smearing of 0.2 eV. Each energy had a search for lower electronic states. rev-vdW-DF2's also tested for a magnet, and the other methods have spin only where it found one. Free molecules and solids were relaxed in rev-vdW-DF2 too, in cells and meshes of their own, and each method has one cutoff for them and the slab. Atoms count as bonded within 1.22 times the sum of their covalent radii plus 0.1 Å, and hollows of different stacking aren't told apart. Wavenumbers are with the slab held still, so by the reduced mass the stretch of a bond to one of its atoms is too low, by up to about half where that atom is much the lighter.", "search": "The learned potential PET-MAD relaxed 32 starts, which were made by docking it at random sites. It then tried 16 changes to the lowest. Another learned potential relaxed 48 more starts. DFT relaxed 4 of the proposed structures.", "known_errors": ["Against 9 binding energies of H, O and small molecules on Ru, Rh and Ir, derived from measurements, the mean absolute error was 0.33 eV (29% of the mean size) in rev-vdW-DF2, 0.49 (43%) in r²SCAN+rVV10, 0.33 (29%) in optB88-vdW and 0.29 (25%) in RPBE. In rev-vdW-DF2, all of them were too strong. RPBE's error is mostly that of NH₃ and two alkanes, which it binds too weakly or not at all. In rev-vdW-DF2, 7 differences between them of over 0.2 eV (0.61 on average) were 25% off, and 100% had the right sign. So rev-vdW-DF2 missed our pass mark (0.2 eV and 25%, with differences under 50% off and 85% right in sign). Trends between faces are barely tested. No measured case had a halogen, a precursor or a large ligand, or was on Mo or a compound.", "A random 75 early fragments were searched again, about three times as hard and from another seed. In rev-vdW-DF2 that found a state over 0.1 eV lower (3% of a mean formation energy) in 6 of them, by at most 0.8 eV. The larger ones among them had had about 50 to 65 starts on PET-MAD, where later ones have 112."], "first_starts_that_became_something_else_on_PET-MAD": {"Cl* + H*": 22}, "outcome": "No minimum was found in which it stays whole. In rev-vdW-DF2 the lowest of its starts relaxed to Cl* + H*.", "run_times": ["a search for a fragment's poses with the learned potential PET-MAD (82 atoms): 111 s on 16 vCPUs (AMD EPYC).", "relaxations with a learned potential, and not DFT (82 atoms): 7 s on one shared H100.", "rev-vdW-DF2 relaxation of a slab, 5 runs (80 to 82 atoms): 41 to 515 s each on 16 vCPUs (AMD EPYC, Intel Xeon).", "rev-vdW-DF2 single point on a slab, with a search for lower electronic states, 2 runs (80 atoms): 50 to 641 s each on 16 vCPUs (AMD EPYC, Intel Xeon).", "r²SCAN+rVV10 single point on a slab, with a search for lower electronic states (80 atoms): 185 s on 16 vCPUs (AMD EPYC).", "optB88-vdW single point on a slab, with a search for lower electronic states (80 atoms): 68 s on 16 vCPUs (AMD EPYC).", "RPBE single point on a slab, with a search for lower electronic states (80 atoms): 60 s on 16 vCPUs (AMD EPYC)."]}